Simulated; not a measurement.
{"formula": "Ag2Mn(BO3)2", "space_group": "R-3", "property": "magnetic ground state among collinear orders", "method": {"name": "r²SCAN+U (U = 1.7 eV on Mn)", "program": "dft", "known_error": "On oxides and halides with a U in our tests, it told rightly whether a magnet has a net moment or is an antiferromagnet in 158 of 184, missed measured ordered moments by 0.3 μB on average, and gave an order to 10 of 11 that really have none. Its competing phases and elements may have used any of our builds. Put on one zero, their energies agreed within 0.13 meV per atom in nine of ten, but about one magnetic run in fifty ended in another state."}, "notes": ["The moments are spins alone, and a site's is that within a sphere whose radius is about 0.4 of its atom's shortest bond.", "In our tests on oxides, the gap in r²SCAN with a U missed measured ones by 0.5 eV on average, and was about as often too wide as too narrow."], "caution": "Some of these results are doubtful; see the notes after them.", "values": {"magnetic_order": "antiferromagnetic", "kind_of_order_is_decided_in_this_method": true, "net_moment_μB_per_formula_unit": 0.0, "site_moments_μB": {"Mn": [2.7, -2.7]}, "list_of_orders": [{"order": "the ground state's order (spins opposed in none of the Mn–Mn pairs at 4.82 Å and all at 6.39 Å)", "energy_meV_per_magnetic_atom": -0.6}, {"order": "parallel spins", "energy_meV_per_magnetic_atom": 0}, {"order": "spins opposed in 1/3 of the Mn–Mn pairs at 4.82 Å and 5/6 at 6.39 Å", "energy_meV_per_magnetic_atom": 8.2}, {"order": "spins opposed in 2/3 of the Mn–Mn pairs at 4.82 Å and 2/3 at 6.39 Å", "energy_meV_per_magnetic_atom": 17.5}]}, "structure": {"cell": {"a": 4.819, "c": 17.269}, "sites": [["Ag", "6c", 0, 0, 0.1908], ["Mn", "3a", 0, 0, 0], ["B", "6c", 0, 0, 0.3938], ["O", "18f", 0.0221, 0.4165, 0.2689]], "relaxed_in": "r²SCAN+U (U = 1.7 eV on Mn)", "starting_structure": "a calculated one from the Open Quantum Materials Database"}, "ground_state": {"method": "r²SCAN+U", "program": "dft", "energy_above_hull_meV_per_atom": 45}, "notes_on_the_results": {"notes": ["By their coarse meshes of k-points, the list's energies can be several meV off.", "The crystal's relaxation began in space group P-1 with 11 atoms in the primitive cell, and ended within 0.03 Å of the higher symmetry of space group R-3.", "Spins are parallel out to 4.82 Å, and opposed in all of the Mn–Mn pairs at 6.39 Å and in all at 8.01 Å. The spins form alternating (001) layers, 5.8 Å apart.", "This is the lowest state found from six collinear starts. The list's distances and energies, per Mn, are from rougher runs with fewer k-points, on the structure relaxed from parallel spins. With the two compared states relaxed and with the full k-points, this state lies 0.5 meV per Mn below parallel spins. The list leaves out further states, from +17.6 up."]}}